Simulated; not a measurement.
{"material": "amorphous Ge₄₀Te₅₃S₇", "nominal_atomic_percent": {"Ge": 40.0, "S": 7.0, "Te": 53.0}, "how_its_cells_were_made": "A learned potential (a NEP) cooled 6 melts of about 100 atoms (starting temperature 1200 K) at 0.7 to 2.1 K/ps, under 0.3 GPa, and another, PET-MAD, annealed them. VASP, in r²SCAN+rVV10 without spin, then relaxed each glass's atoms and volume at 0 K. The melts were cooled under a load, which was chosen to bring six trial glasses near their measured densities. So fast a quench leaves more disorder than a real glass has, and the composition may really crystallise or unmix.", "cells": 6, "density": {"method": "The volume that VASP's r²SCAN+rVV10 gave after the learned potential's quench.", "known_error": "It was about 4% under the measured density in 32 chalcogenide glasses and films.", "g_per_cm3": 5.26}, "thermal_conductivity": {"method": "Calculated by the harmonic theory of Allen and Feldman, in r²SCAN+rVV10 without spin, by our plane-wave PAW DFT code. That relaxed each cell's atoms again at its volume, to 0.003 eV/Å, and found its force constants by perturbation theory, at 300 eV and Γ. They were interpolated to 4×4×4 wavevectors, with the long-ranged forces of the Born charges. Those forces are left out in cells 1, 2, 3, 5 and 6, where the filled and empty levels at that k-point, which may be a defect's, lie within 0.5 eV, and the levels there are smeared by 0.05 eV. A mode's diffusivity sums its couplings to the others by the heat flux, and we gave that sum's delta function a Gaussian's standard deviation of 0.32 to 0.34 meV, which is four spacings of the lower half of the modes. The modes have Bose–Einstein statistics, and the structure is frozen at every temperature. Anharmonicity, the long free paths of sound waves, any electrons' heat and a film's interfaces are left out.", "known_error": "It usually reads low, and it failed its check on changes. For about 35 chalcogenide glasses and films at room temperature, it gave a median of about 0.75 of the measured value, and 0.6 to 1.15 for eight in ten. Most bulk selenides read about 0.7, as did Ge₂Sb₂Te₅, the best-measured film, while one laboratory's films and two Te-rich glasses mostly read high. It followed the changes among bulk Ge–Ga–Se glasses, but among like tellurides it did worse than assuming none. Other temperatures are unchecked, and many such glasses soften or crystallise below 600 K.", "numerical_tests": "In tests on about ten chalcogenide cells, another k-point moved the value at 300 K by up to 4%, and the recommended 500 eV by about 1% at most. Leaving out the Born charges' forces lowered it by 2 to 6%. VASP's force constants, with our own sum, gave 7% more in one cell. Twice the atoms moved GeSe₂'s by −1 ± 3%.", "cautions": ["Some of these results are doubtful; see the notes after them."], "at_300_k_w_per_m_k": 0.153, "its_standard_error_over_the_cells": 0.008, "by_cell_at_300_k_w_per_m_k": {"1": 0.133, "2": 0.152, "3": 0.131, "4": 0.162, "5": 0.161, "6": 0.182}, "thermal_diffusivity_at_300_k_mm2_per_s": 0.12, "by_temperature_w_per_m_k": {"100 K": 0.143, "150 K": 0.149, "200 K": 0.151, "250 K": 0.153, "300 K": 0.153, "400 K": 0.154, "500 K": 0.154, "600 K": 0.155}, "notes_on_the_results": {"cautions": ["In cell 4, some interpolated modes away from Γ are imaginary, and are left out."]}}, "minimum_thermal_conductivity": {"method": "Cahill and Pohl's formula, for comparison, with the speeds of sound from Voigt's averages of VASP's r²SCAN+rVV10 elastic constants. For those a learned potential proposed how the ions follow a strain.", "known_error": "It reads high. For about 35 chalcogenides, the value at 300 K was a median 1.3 times the measured one, and 1.1 to 2.1 for eight in ten. Such cells' Young's moduli average about 14% under the measured ones, so the speeds are probably a little low.", "longitudinal_and_transverse_speeds_km_per_s": [2.52, 1.39], "at_300_k_w_per_m_k": 0.29, "at_high_temperature_w_per_m_k": 0.3}, "thermodynamics": {"method": "Our harmonic sums over the same r²SCAN+rVV10 modes of our DFT code, at constant volume.", "known_error": "They weren't checked against measurements. They leave out anharmonicity, expansion, the glass transition and the configurational entropy.", "heat_capacity_j_per_g_k": {"100 K": 0.192, "150 K": 0.22, "200 K": 0.232, "250 K": 0.239, "300 K": 0.243, "400 K": 0.247, "500 K": 0.249, "600 K": 0.25}, "vibrational_entropy_at_300_k_j_per_k_and_mole_of_atoms": 44.8, "zero_point_energy_mev_per_atom": 22.4}, "vibrations": {"method": "Our sums over the same harmonic r²SCAN+rVV10 modes and Allen–Feldman diffusivities of our DFT code, with the cells pooled. A participation ratio is 1 where all atoms share a mode's energy equally.", "known_error": "They weren't checked against measurements. In four cells of various glasses, VASP's wavenumbers agreed within about 5 cm⁻¹ (root mean square). So small a cell describes the lowest band poorly, and overstates a localised mode's participation ratio.", "columns": ["per cent of the modes", "their mean diffusivity in mm²/s", "per cent of the conductivity at 300 K", "their mean participation ratio at Γ", "per cent of the infrared intensity at Γ, by the Born charges of cell 4"], "by_wavenumber_per_cm": {"0 to 20": [2.2, 0.571, 10.9, 0.33, 2.1], "20 to 40": [9.5, 0.296, 24.4, 0.43, 3.0], "40 to 60": [13.9, 0.211, 25.2, 0.45, 4.6], "60 to 80": [14.5, 0.151, 18.7, 0.46, 5.2], "80 to 100": [10.0, 0.1, 8.5, 0.37, 7.6], "100 to 120": [6.5, 0.057, 3.1, 0.21, 10.3], "120 to 140": [7.0, 0.051, 3.0, 0.22, 8.2], "140 to 160": [7.4, 0.038, 2.3, 0.19, 7.8], "160 to 180": [6.8, 0.024, 1.3, 0.13, 6.7], "180 to 200": [5.1, 0.017, 0.7, 0.1, 7.2], "200 to 220": [6.1, 0.019, 0.9, 0.09, 8.5], "220 to 240": [4.6, 0.016, 0.6, 0.08, 7.8], "240 to 260": [1.7, 0.004, 0.1, 0.04, 6.3], "260 to 280": [0.9, 0.006, 0.0, 0.03, 1.4], "280 to 300": [0.4, 0.001, 0.0, 0.02, 1.6], "300 to 320": [0.6, 0.001, 0.0, 0.02, 3.8], "320 to 340": [1.1, 0.003, 0.0, 0.03, 6.0], "340 to 360": [0.9, 0.001, 0.0, 0.02, 0.0], "360 to 380": [0.4, 0.0, 0.0, 0.02, 1.9], "380 to 400": [0.3, 0.0, 0.0, 0.02, 0.0]}}, "notes_on_the_results": {"remarks": ["1 of the 6 melts showed Bragg peaks at first, and ended amorphous only when cooled again, faster."]}, "run_times": ["r²SCAN+rVV10 relaxation, perturbation theory and Allen–Feldman sums in our DFT code, 5 runs (100 atoms): 925 to 1,189 s each on 16 vCPUs (AMD EPYC).", "r²SCAN+rVV10 relaxation, perturbation theory with a field and Allen–Feldman sums in our DFT code (100 atoms): 944 s on 16 vCPUs (AMD EPYC)."]}